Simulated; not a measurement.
{"series": "Sn on In in In₂O₃", "what_changes": "the dopant's concentration, and with it the shape of its ordered array", "about": "These values are gathered from the members' own records, and the series may have further members that aren't given here. A pair of members is compared in the methods that have both. The methods disagree on it if two put it in opposite orders, each by more than any stated margin, and it's otherwise too close to tell if one is within that margin. Signs are counted likewise. A percentage is null where the mean size is within the margin. Agreement between methods doesn't show that they're right.", "quantities": [{"quantity": "free electrons for each dopant, with holes negative", "methods_and_checks": ["Plane-wave PAW calculations in VASP 6.6.1 (our patched build) of ordered supercells with the undoped lattice, on r²SCAN's structures (with rVV10 in a layered host), with no spin–orbit coupling. Our own script unfolds their bands onto the host's."], "members": [{"member": "1.56% of the In sites (4.8×10²⁰ cm⁻³)", "note": "It takes the site In 8b, beside 6 O. Another site or form lies close, and the other methods might prefer it.", "r²SCAN": 1.0, "TASK": 1.0, "LAK": 1.0}, {"member": "3.12% of the In sites (9.5×10²⁰ cm⁻³)", "note": "It takes the site In 8b, beside 6 O. Another site or form lies close, and the other methods might prefer it.", "HSE06": 1.0, "r²SCAN": 1.0, "TASK": 1.0, "LAK": 1.0}, {"member": "6.25% of the In sites (1.9×10²¹ cm⁻³)", "note": "It takes the site In 8b, beside 6 O. Another site or form lies close, and the other methods might prefer it.", "HSE06": 1.0, "r²SCAN": 1.0, "TASK": 1.0, "LAK": 1.0}], "agreement": {"margin": 0.15, "all methods": {"on_each_member's_sign": {"agree": 3, "disagree": 0}, "on_each_pair's_order": {"agree": 0, "disagree": 0, "too_close_to_tell": 3}}, "TASK against r²SCAN": {"on_each_member's_sign": {"agree": 3, "disagree": 0}, "on_each_pair's_order": {"agree": 0, "disagree": 0, "too_close_to_tell": 3}, "mean_difference": 0.0, "mean_absolute_difference_as_percent_of_the_mean_size": 0.0, "mean_absolute_difference_in_changes_between_members_as_percent_of_their_mean_size": null}, "LAK against r²SCAN": {"on_each_member's_sign": {"agree": 3, "disagree": 0}, "on_each_pair's_order": {"agree": 0, "disagree": 0, "too_close_to_tell": 3}, "mean_difference": 0.0, "mean_absolute_difference_as_percent_of_the_mean_size": 0.0, "mean_absolute_difference_in_changes_between_members_as_percent_of_their_mean_size": null}, "HSE06 against r²SCAN": {"on_each_member's_sign": {"agree": 2, "disagree": 0}, "on_each_pair's_order": {"agree": 0, "disagree": 0, "too_close_to_tell": 1}, "mean_difference": 0.0, "mean_absolute_difference_as_percent_of_the_mean_size": 0.0, "mean_absolute_difference_in_changes_between_members_as_percent_of_their_mean_size": null}}}, {"quantity": "the change in the gap between the host's band edges, at the undoped lattice, in eV", "methods_and_checks": ["Plane-wave PAW calculations in VASP 6.6.1 (our patched build) of ordered supercells with the undoped lattice, on r²SCAN's structures (with rVV10 in a layered host), with no spin–orbit coupling. Our own script unfolds their bands onto the host's. None of these functionals has the carriers' dynamical screening, which narrows a real doped crystal's gap, and only the hybrid has part of their exchange. The gap's narrowing by carriers missed our check: for Si in β-Ga₂O₃ and Zn in GaAs, HSE06 gave only about 12% of that inferred from measurements, and the meta-GGAs about 5%. For 11 isovalent dopants in tetrahedral hosts and In₂O₃, HSE06's change of gap, with the lattice free, always had the measured sign, and a median error of 0.02 eV, or 18% (15 to 34% in the meta-GGAs). It missed our check on the differences between one host's dopants. The array's shape matters. For 147 dopants in two shapes of cell, scaled to one concentration, r²SCAN's change of gap differed by a median of 0.012 eV (28% of it), and for one in ten by over 0.04 eV, or more than its own size. The edges are the host's own, at 0.19 of the way from Γ to H and at Γ, and each is the mean of any states that the dopant splits, at one k-point of the cell. Its own states, a split-off one or another valley may lie further into the gap."], "members": [{"member": "1.56% of the In sites (4.8×10²⁰ cm⁻³)", "note": "It takes the site In 8b, beside 6 O. Another site or form lies close, and the other methods might prefer it.", "r²SCAN": -0.033, "TASK": -0.054, "LAK": -0.028}, {"member": "3.12% of the In sites (9.5×10²⁰ cm⁻³)", "note": "It takes the site In 8b, beside 6 O. Another site or form lies close, and the other methods might prefer it.", "HSE06": -0.142, "r²SCAN": -0.053, "TASK": -0.092, "LAK": -0.042}, {"member": "6.25% of the In sites (1.9×10²¹ cm⁻³)", "note": "It takes the site In 8b, beside 6 O. Another site or form lies close, and the other methods might prefer it.", "HSE06": -0.244, "r²SCAN": -0.081, "TASK": -0.149, "LAK": -0.06}], "agreement": {"margin": 0.01, "all methods": {"on_each_member's_sign": {"agree": 3, "disagree": 0}, "on_each_pair's_order": {"agree": 3, "disagree": 0}}, "TASK against r²SCAN": {"on_each_member's_sign": {"agree": 3, "disagree": 0}, "on_each_pair's_order": {"agree": 3, "disagree": 0}, "mean_difference": -0.0427, "mean_absolute_difference_as_percent_of_the_mean_size": 76.6, "mean_absolute_difference_in_changes_between_members_as_percent_of_their_mean_size": 97.9}, "LAK against r²SCAN": {"on_each_member's_sign": {"agree": 3, "disagree": 0}, "on_each_pair's_order": {"agree": 3, "disagree": 0}, "mean_difference": 0.0123, "mean_absolute_difference_as_percent_of_the_mean_size": 22.2, "mean_absolute_difference_in_changes_between_members_as_percent_of_their_mean_size": 33.3}, "HSE06 against r²SCAN": {"on_each_member's_sign": {"agree": 2, "disagree": 0}, "on_each_pair's_order": {"agree": 1, "disagree": 0}, "mean_difference": -0.126, "mean_absolute_difference_as_percent_of_the_mean_size": 188.1, "mean_absolute_difference_in_changes_between_members_as_percent_of_their_mean_size": 264.3}}}, {"quantity": "the change in the gap once the lattice is free, in eV", "methods_and_checks": ["Plane-wave PAW calculations in VASP 6.6.1 (our patched build) of ordered supercells with the undoped lattice, on r²SCAN's structures (with rVV10 in a layered host), with no spin–orbit coupling. Our own script unfolds their bands onto the host's. None of these functionals has the carriers' dynamical screening, which narrows a real doped crystal's gap, and only the hybrid has part of their exchange. The gap's narrowing by carriers missed our check: for Si in β-Ga₂O₃ and Zn in GaAs, HSE06 gave only about 12% of that inferred from measurements, and the meta-GGAs about 5%. For 11 isovalent dopants in tetrahedral hosts and In₂O₃, HSE06's change of gap, with the lattice free, always had the measured sign, and a median error of 0.02 eV, or 18% (15 to 34% in the meta-GGAs). It missed our check on the differences between one host's dopants. The array's shape matters. For 147 dopants in two shapes of cell, scaled to one concentration, r²SCAN's change of gap differed by a median of 0.012 eV (28% of it), and for one in ten by over 0.04 eV, or more than its own size. The edges are the host's own, at 0.19 of the way from Γ to H and at Γ, and each is the mean of any states that the dopant splits, at one k-point of the cell. Its own states, a split-off one or another valley may lie further into the gap. To that is added the undoped host's change of gap, in r²SCAN, under the strain that would free the doped cell."], "members": [{"member": "1.56% of the In sites (4.8×10²⁰ cm⁻³)", "note": "It takes the site In 8b, beside 6 O. Another site or form lies close, and the other methods might prefer it.", "r²SCAN": -0.042, "TASK": -0.063, "LAK": -0.037}, {"member": "3.12% of the In sites (9.5×10²⁰ cm⁻³)", "note": "It takes the site In 8b, beside 6 O. Another site or form lies close, and the other methods might prefer it.", "HSE06": -0.159, "r²SCAN": -0.071, "TASK": -0.11, "LAK": -0.06}, {"member": "6.25% of the In sites (1.9×10²¹ cm⁻³)", "note": "It takes the site In 8b, beside 6 O. Another site or form lies close, and the other methods might prefer it.", "HSE06": -0.278, "r²SCAN": -0.114, "TASK": -0.183, "LAK": -0.094}], "agreement": {"margin": 0.01, "all methods": {"on_each_member's_sign": {"agree": 3, "disagree": 0}, "on_each_pair's_order": {"agree": 3, "disagree": 0}}, "TASK against r²SCAN": {"on_each_member's_sign": {"agree": 3, "disagree": 0}, "on_each_pair's_order": {"agree": 3, "disagree": 0}, "mean_difference": -0.043, "mean_absolute_difference_as_percent_of_the_mean_size": 56.8, "mean_absolute_difference_in_changes_between_members_as_percent_of_their_mean_size": 66.7}, "LAK against r²SCAN": {"on_each_member's_sign": {"agree": 3, "disagree": 0}, "on_each_pair's_order": {"agree": 3, "disagree": 0}, "mean_difference": 0.012, "mean_absolute_difference_as_percent_of_the_mean_size": 15.9, "mean_absolute_difference_in_changes_between_members_as_percent_of_their_mean_size": 20.8}, "HSE06 against r²SCAN": {"on_each_member's_sign": {"agree": 2, "disagree": 0}, "on_each_pair's_order": {"agree": 1, "disagree": 0}, "mean_difference": -0.126, "mean_absolute_difference_as_percent_of_the_mean_size": 136.2, "mean_absolute_difference_in_changes_between_members_as_percent_of_their_mean_size": 176.7}}}, {"quantity": "the Fermi level's depth into the conduction band, in eV", "methods_and_checks": ["Plane-wave PAW calculations in VASP 6.6.1 (our patched build) of ordered supercells with the undoped lattice, on r²SCAN's structures (with rVV10 in a layered host), with no spin–orbit coupling. Our own script unfolds their bands onto the host's. The rise of the absorption edge, or of the Fermi level over the valence edge, missed our check: for 10 donors in oxides and GaN, HSE06's was always above the measured one, by a median of 0.24 eV, or 82%, and the meta-GGAs' by 0.23 to 0.29 eV. It had the right order in 39 of the 41 pairs of one lab's samples that differ by over 0.05 eV. Between two shapes of cell, for 120 donors and acceptors in r²SCAN, the dopant's effect on the Fermi level differed by a median of 0.006 eV (2% of its depth), and for one in ten by over 0.04 eV (9%). Its effect on the mass differed by under 4% of the mass for nine in ten."], "members": [{"member": "1.56% of the In sites (4.8×10²⁰ cm⁻³)", "note": "It takes the site In 8b, beside 6 O. Another site or form lies close, and the other methods might prefer it.", "r²SCAN": 0.844, "TASK": 0.757, "LAK": 0.812}, {"member": "3.12% of the In sites (9.5×10²⁰ cm⁻³)", "note": "It takes the site In 8b, beside 6 O. Another site or form lies close, and the other methods might prefer it.", "HSE06": 1.218, "r²SCAN": 1.202, "TASK": 1.105, "LAK": 1.164}, {"member": "6.25% of the In sites (1.9×10²¹ cm⁻³)", "note": "It takes the site In 8b, beside 6 O. Another site or form lies close, and the other methods might prefer it.", "HSE06": 1.775, "r²SCAN": 1.703, "TASK": 1.607, "LAK": 1.662}], "agreement": {"margin": 0.03, "all methods": {"on_each_member's_sign": {"agree": 3, "disagree": 0}, "on_each_pair's_order": {"agree": 3, "disagree": 0}}, "TASK against r²SCAN": {"on_each_member's_sign": {"agree": 3, "disagree": 0}, "on_each_pair's_order": {"agree": 3, "disagree": 0}, "mean_difference": -0.0933, "mean_absolute_difference_as_percent_of_the_mean_size": 7.5, "mean_absolute_difference_in_changes_between_members_as_percent_of_their_mean_size": 1.2}, "LAK against r²SCAN": {"on_each_member's_sign": {"agree": 3, "disagree": 0}, "on_each_pair's_order": {"agree": 3, "disagree": 0}, "mean_difference": -0.037, "mean_absolute_difference_as_percent_of_the_mean_size": 3.0, "mean_absolute_difference_in_changes_between_members_as_percent_of_their_mean_size": 1.0}, "HSE06 against r²SCAN": {"on_each_member's_sign": {"agree": 2, "disagree": 0}, "on_each_pair's_order": {"agree": 1, "disagree": 0}, "mean_difference": 0.044, "mean_absolute_difference_as_percent_of_the_mean_size": 3.0, "mean_absolute_difference_in_changes_between_members_as_percent_of_their_mean_size": 11.2}}}, {"quantity": "the electrons' optical mass, in free electron masses", "methods_and_checks": ["Plane-wave PAW calculations in VASP 6.6.1 (our patched build) of ordered supercells with the undoped lattice, on r²SCAN's structures (with rVV10 in a layered host), with no spin–orbit coupling. Our own script unfolds their bands onto the host's. The masses missed our check against measured plasma energies: for 10 pairs of host and dopant, HSE06's median error was 32%, and the meta-GGAs' 19 to 34%. In HSE06, Mo in In₂O₃ got no mass, and counts as a miss. P in Ge was within 1%, Sn in In₂O₃ about 10% too light, C in GaAs 45% too heavy, and Nb in SrTiO₃ 65% too light. Two labs' masses for Al in ZnO themselves differ by a factor of 1.8. Between two shapes of cell, for 120 donors and acceptors in r²SCAN, the dopant's effect on the Fermi level differed by a median of 0.006 eV (2% of its depth), and for one in ten by over 0.04 eV (9%). Its effect on the mass differed by under 4% of the mass for nine in ten."], "members": [{"member": "1.56% of the In sites (4.8×10²⁰ cm⁻³)", "note": "It takes the site In 8b, beside 6 O. Another site or form lies close, and the other methods might prefer it.", "r²SCAN": 0.329, "TASK": 0.346, "LAK": 0.335}, {"member": "3.12% of the In sites (9.5×10²⁰ cm⁻³)", "note": "It takes the site In 8b, beside 6 O. Another site or form lies close, and the other methods might prefer it.", "HSE06": 0.37, "r²SCAN": 0.39, "TASK": 0.397, "LAK": 0.393}, {"member": "6.25% of the In sites (1.9×10²¹ cm⁻³)", "note": "It takes the site In 8b, beside 6 O. Another site or form lies close, and the other methods might prefer it.", "HSE06": 0.427, "r²SCAN": 0.462, "TASK": 0.458, "LAK": 0.461}], "agreement": {"margin": 0.03, "all methods": {"on_each_member's_sign": {"agree": 3, "disagree": 0}, "on_each_pair's_order": {"agree": 3, "disagree": 0}}, "TASK against r²SCAN": {"on_each_member's_sign": {"agree": 3, "disagree": 0}, "on_each_pair's_order": {"agree": 3, "disagree": 0}, "mean_difference": 0.00667, "mean_absolute_difference_as_percent_of_the_mean_size": 2.4, "mean_absolute_difference_in_changes_between_members_as_percent_of_their_mean_size": 15.8}, "LAK against r²SCAN": {"on_each_member's_sign": {"agree": 3, "disagree": 0}, "on_each_pair's_order": {"agree": 3, "disagree": 0}, "mean_difference": 0.00267, "mean_absolute_difference_as_percent_of_the_mean_size": 0.8, "mean_absolute_difference_in_changes_between_members_as_percent_of_their_mean_size": 5.3}, "HSE06 against r²SCAN": {"on_each_member's_sign": {"agree": 2, "disagree": 0}, "on_each_pair's_order": {"agree": 1, "disagree": 0}, "mean_difference": -0.0275, "mean_absolute_difference_as_percent_of_the_mean_size": 6.5, "mean_absolute_difference_in_changes_between_members_as_percent_of_their_mean_size": 20.8}}}, {"quantity": "the electrons' optical mass over that of the undoped host's rigid bands with as many, less one, in %", "methods_and_checks": ["Plane-wave PAW calculations in VASP 6.6.1 (our patched build) of ordered supercells with the undoped lattice, on r²SCAN's structures (with rVV10 in a layered host), with no spin–orbit coupling. Our own script unfolds their bands onto the host's. Between two shapes of cell, for 120 donors and acceptors in r²SCAN, the dopant's effect on the Fermi level differed by a median of 0.006 eV (2% of its depth), and for one in ten by over 0.04 eV (9%). Its effect on the mass differed by under 4% of the mass for nine in ten."], "members": [{"member": "1.56% of the In sites (4.8×10²⁰ cm⁻³)", "note": "It takes the site In 8b, beside 6 O. Another site or form lies close, and the other methods might prefer it.", "r²SCAN": 0.0, "TASK": 0.0, "LAK": 0.0}, {"member": "3.12% of the In sites (9.5×10²⁰ cm⁻³)", "note": "It takes the site In 8b, beside 6 O. Another site or form lies close, and the other methods might prefer it.", "HSE06": -1.0, "r²SCAN": 0.0, "TASK": 0.0, "LAK": 0.0}, {"member": "6.25% of the In sites (1.9×10²¹ cm⁻³)", "note": "It takes the site In 8b, beside 6 O. Another site or form lies close, and the other methods might prefer it.", "HSE06": -3.0, "r²SCAN": 0.0, "TASK": 0.0, "LAK": 0.0}], "agreement": {"margin": 8.0, "all methods": {"on_each_member's_sign": {"agree": 0, "disagree": 0, "too_close_to_tell": 3}, "on_each_pair's_order": {"agree": 0, "disagree": 0, "too_close_to_tell": 3}}, "TASK against r²SCAN": {"on_each_member's_sign": {"agree": 0, "disagree": 0, "too_close_to_tell": 3}, "on_each_pair's_order": {"agree": 0, "disagree": 0, "too_close_to_tell": 3}, "mean_difference": 0.0, "mean_absolute_difference_as_percent_of_the_mean_size": null, "mean_absolute_difference_in_changes_between_members_as_percent_of_their_mean_size": null}, "LAK against r²SCAN": {"on_each_member's_sign": {"agree": 0, "disagree": 0, "too_close_to_tell": 3}, "on_each_pair's_order": {"agree": 0, "disagree": 0, "too_close_to_tell": 3}, "mean_difference": 0.0, "mean_absolute_difference_as_percent_of_the_mean_size": null, "mean_absolute_difference_in_changes_between_members_as_percent_of_their_mean_size": null}, "HSE06 against r²SCAN": {"on_each_member's_sign": {"agree": 0, "disagree": 0, "too_close_to_tell": 2}, "on_each_pair's_order": {"agree": 0, "disagree": 0, "too_close_to_tell": 1}, "mean_difference": -2.0, "mean_absolute_difference_as_percent_of_the_mean_size": null, "mean_absolute_difference_in_changes_between_members_as_percent_of_their_mean_size": null}}}, {"quantity": "the rise of the vertical absorption edge with electrons, at the undoped lattice, in eV", "methods_and_checks": ["Plane-wave PAW calculations in VASP 6.6.1 (our patched build) of ordered supercells with the undoped lattice, on r²SCAN's structures (with rVV10 in a layered host), with no spin–orbit coupling. Our own script unfolds their bands onto the host's. None of these functionals has the carriers' dynamical screening, which narrows a real doped crystal's gap, and only the hybrid has part of their exchange. The rise of the absorption edge, or of the Fermi level over the valence edge, missed our check: for 10 donors in oxides and GaN, HSE06's was always above the measured one, by a median of 0.24 eV, or 82%, and the meta-GGAs' by 0.23 to 0.29 eV. It had the right order in 39 of the 41 pairs of one lab's samples that differ by over 0.05 eV."], "members": [{"member": "1.56% of the In sites (4.8×10²⁰ cm⁻³)", "note": "It takes the site In 8b, beside 6 O. Another site or form lies close, and the other methods might prefer it.", "r²SCAN": 0.816, "TASK": 0.708, "LAK": 0.787}, {"member": "3.12% of the In sites (9.5×10²⁰ cm⁻³)", "note": "It takes the site In 8b, beside 6 O. Another site or form lies close, and the other methods might prefer it.", "HSE06": 1.086, "r²SCAN": 1.161, "TASK": 1.026, "LAK": 1.132}, {"member": "6.25% of the In sites (1.9×10²¹ cm⁻³)", "note": "It takes the site In 8b, beside 6 O. Another site or form lies close, and the other methods might prefer it.", "HSE06": 1.553, "r²SCAN": 1.644, "TASK": 1.483, "LAK": 1.622}], "agreement": {"margin": 0.03, "all methods": {"on_each_member's_sign": {"agree": 3, "disagree": 0}, "on_each_pair's_order": {"agree": 3, "disagree": 0}}, "TASK against r²SCAN": {"on_each_member's_sign": {"agree": 3, "disagree": 0}, "on_each_pair's_order": {"agree": 3, "disagree": 0}, "mean_difference": -0.135, "mean_absolute_difference_as_percent_of_the_mean_size": 11.2, "mean_absolute_difference_in_changes_between_members_as_percent_of_their_mean_size": 6.4}, "LAK against r²SCAN": {"on_each_member's_sign": {"agree": 3, "disagree": 0}, "on_each_pair's_order": {"agree": 3, "disagree": 0}, "mean_difference": -0.0267, "mean_absolute_difference_as_percent_of_the_mean_size": 2.2, "mean_absolute_difference_in_changes_between_members_as_percent_of_their_mean_size": 0.8}, "HSE06 against r²SCAN": {"on_each_member's_sign": {"agree": 2, "disagree": 0}, "on_each_pair's_order": {"agree": 1, "disagree": 0}, "mean_difference": -0.083, "mean_absolute_difference_as_percent_of_the_mean_size": 5.9, "mean_absolute_difference_in_changes_between_members_as_percent_of_their_mean_size": 3.3}}}, {"quantity": "the lattice's mean linear strain over the dopants' density, in Å³", "methods_and_checks": ["r²SCAN in VASP 6.6.1 (our patched build): the stress of an ordered supercell, relaxed at the undoped lattice, over the host's stiffness. Against measured lattices, for 17 dopants in Si, Ge, diamond, GaAs, GaSb and two oxides, the median error in the strain over the dopants' density was 0.25 Å³, or 9%, with every sign right, which passed our check. In those oxides, Nb's in SrTiO₃ was 1% too large, and Sn's in In₂O₃ 37% too small. It has no layered host."], "members": [{"member": "1.56% of the In sites (4.8×10²⁰ cm⁻³)", "note": "It takes the site In 8b, beside 6 O. Another site or form lies close, and the other methods might prefer it.", "r²SCAN": 1.11}, {"member": "3.12% of the In sites (9.5×10²⁰ cm⁻³)", "note": "It takes the site In 8b, beside 6 O. Another site or form lies close, and the other methods might prefer it.", "r²SCAN": 1.08}, {"member": "6.25% of the In sites (1.9×10²¹ cm⁻³)", "note": "It takes the site In 8b, beside 6 O. Another site or form lies close, and the other methods might prefer it.", "r²SCAN": 1.05}]}]}